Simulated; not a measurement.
{"formula": "Se2S", "space_group": "C2", "property": "effective masses", "method": {"name": "r²SCAN+rVV10 without spin–orbit coupling or phonons, as the bare bands' conductivity masses, averaged over each edge's carriers at 300 K", "program": "The DFT code and BoltzTraP2 26.3.1", "known_error": "In our tests against HSE06 with spin–orbit coupling, r²SCAN's mean masses were 8% off for the electrons of 12 semiconductors and 13% off for the holes of nine, which were mostly too light."}, "notes": ["A carrier's mass is the harmonic mean over directions.", "The distance to the next band is the least at one k-point, among the states within 0.1 eV of the edge.", "Coordinates of k are in the reciprocal axes of the conventional cell.", "The remaining notes are on the crystal's structure and ground state.", "The gap in r²SCAN+rVV10 is typically 20 to 30% too narrow, by our tests."], "values": {"electron_mass_mₑ": 0.38, "electron_masses_by_direction_mₑ": {"at 4° from c": 0.22, "at 4° from the normal to the bc plane": 0.53, "along b": 0.69}, "electron_density_of_states_mass_mₑ": 0.64, "effective_density_of_conduction_states_at_300_K_per_cm3": 1.3e+19, "conduction_bottom_at": "near k = (0, 0.66, 0.5)", "distance_to_the_next_conduction_band_eV": 0.07, "hole_mass_mₑ": 0.54, "hole_masses_by_direction_mₑ": {"at 15° from c": 0.32, "at 15° from the normal to the bc plane": 0.73, "along b": 0.95}, "hole_density_of_states_mass_mₑ": 2.4, "effective_density_of_valence_states_at_300_K_per_cm3": 9.4e+19, "valence_top_at": "zone-boundary point k = (1, 0, −0.5)", "distance_to_the_next_valence_band_eV": 0.59}, "structure": {"cell": {"a": 7.286, "b": 4.447, "c": 4.825, "beta": 90.69}, "sites": [["Se", "4c", 0.1148, 0, 0.3256], ["S", "2a", 0, 0.3068, 0]], "relaxed_in": "r²SCAN+rVV10", "starting_structure": "a calculated one from the Alexandria database"}, "ground_state": {"method": "r²SCAN+rVV10", "program": "dft", "energy_above_hull_meV_per_atom": 35, "magnetic_order": "none"}, "notes_on_the_results": {"notes": ["The remaining notes are on the crystal's structure and ground state.", "The crystal's relaxation began in space group P1 with 3 atoms in the primitive cell, and ended within 0.03 Å of the higher symmetry of space group C2."]}, "run_times": {"this_property": ["r²SCAN+rVV10 single point with band energies, 6 runs (3 atoms, 120 k-points): from 9 s (bands at 1 k-point) to 20 s (bands at 352 k-points) on 4 vCPUs (AMD EPYC), summing to 85 s.", "BoltzTraP2, band interpolation and Boltzmann transport (3 atoms, 5 bands, 733 irreducible k-points): 29 s on 4 vCPUs (AMD EPYC).", "Together these used 7.6 vCPU-minutes."]}}